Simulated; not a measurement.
{"formula": "SrCuAlGe2", "space_group": "I-4m2", "property": "relaxed structure and formation energy", "method": {"name": "r²SCAN", "program": "dft", "known_error": "On alloys and other crystals with few anions or none in our tests, it missed measured formation enthalpies by 0.05 eV per atom and volumes by 1.5% on average. Its competing phases and elements may have used any of our builds. Put on one zero, their energies agreed within 0.13 meV per atom in nine of ten, but about one magnetic run in fifty ended in another state."}, "notes": ["A learned potential took the relaxation's first steps, and DFT finished it. No distortion of lower symmetry was looked for, except any that an order of spins or orbitals brings, so the crystal may be unstable against one.", "The hull is built from a list of measured and predicted phases of these elements, in the same method. Most of those were relaxed by a learned potential and then loosely by DFT, which in a few left the potential's cell as it was.", "In our tests the cohesive energies of 22 transition metals missed by 0.4 eV per atom on average, and a compound carries its elements' errors in proportion.", "The states at the Fermi level are averaged over about 0.1 eV.", "The formation energy is relative to fcc Sr (ferromagnetic in r²SCAN, unlike the real metal; the moments lower that metal by about 8 meV per Sr atom), fcc Cu, fcc Al and diamond Ge.", "Our list of phases has no other structure of this formula, so none was compared."], "structure": {"cell": {"a": 4.265, "c": 10.797}, "sites": [["Sr", "2a", 0, 0, 0], ["Cu", "2c", 0, 0.5, 0.25], ["Al", "2d", 0, 0.5, 0.75], ["Ge", "4e", 0, 0, 0.3789]], "relaxed_in": "r²SCAN", "before_relaxation": {"source": "a calculated one from the Alexandria database", "space_group": "I-4m2", "cell": {"a": 4.308, "c": 10.858}, "sites": [["Sr", "2a", 0, 0, 0], ["Cu", "2c", 0, 0.5, 0.25], ["Al", "2d", 0, 0.5, 0.75], ["Ge", "4e", 0, 0, 0.3789]]}}, "values": {"formation_energy_eV_per_atom": -0.396, "energy_above_hull_meV_per_atom": 60, "cohesive_energy_eV_per_atom": 3.8, "band_gap_eV": 0.0, "states_at_fermi_level_per_eV_per_atom": 0.3, "unenhanced_sommerfeld_coefficient_mJ_per_K2_per_mol_of_atoms": 0.71, "density_g_per_cm3": 5.47, "volume_Å3_per_atom": 19.64, "magnetic_order": "none", "dimensions_of_bonding": 3, "is_polar": false, "nearest_neighbours_Å": {"Al–Ge": 2.55, "Cu–Ge": 2.55, "Sr–Ge": 3.29}, "neighbours": {"Sr": "8 Ge at 3.29 Å, 4 Cu at 3.44 Å and 4 Al at 3.44 Å", "Cu": "4 Ge at 2.55 Å, 4 Al at 3.02 Å and 4 Sr at 3.44 Å", "Al": "4 Ge at 2.55 Å, 4 Cu at 3.02 Å and 4 Sr at 3.44 Å", "Ge": "2 Cu at 2.55 Å, 2 Al at 2.55 Å, 1 Ge at 2.62 Å and 4 Sr at 3.29 Å"}, "lowest_mixture_of_other_formulas": [{"formula": "Sr2CuGe3", "space_group": "Fmmm", "share_of_atoms": 0.39, "formation_energy_eV_per_atom": -0.617, "structure_is_from": "Alexandria"}, {"formula": "SrAl2Ge2", "space_group": "P-3m1", "share_of_atoms": 0.35, "formation_energy_eV_per_atom": -0.489, "structure_is_from": "the Materials Project"}, {"formula": "Cu9Al4", "space_group": "P-43m", "share_of_atoms": 0.195, "formation_energy_eV_per_atom": -0.23, "structure_is_from": "the Materials Project"}, {"formula": "Ge", "share_of_atoms": 0.065}], "energy_above_that_mixture_meV_per_atom": 60}, "notes_on_the_results": {"notes": ["No moments survive from a start with parallel spins."]}, "run_times": {"relaxation_and_ground_state": ["The learned potential PET-MAD, first guess at the structure, which DFT may not use (5 atoms): 11 s on 4 vCPUs (Intel Xeon).", "r²SCAN single point, 4 runs (5 atoms): from 7 s (400 k-points, light settings) to 11 s (864 k-points) on 4 vCPUs, summing to 35 s.", "r²SCAN relaxation, 2 runs (5 atoms): 9 s (400 k-points, 4 steps) and 19 s (864 k-points, 5 steps) on 4 vCPUs.", "r²SCAN single point with band energies (5 atoms, 512 k-points, bands at 187 k-points): 19 s on 4 vCPUs (Intel Xeon).", "Together these used 6.2 vCPU-minutes."]}}